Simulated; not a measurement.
{"formula": "Fe2CoZn", "space_group": "P4/mmm", "property": "plasma frequency and Fermi velocity", "method": {"name": "r²SCAN", "program": "The DFT code and BoltzTraP2 26.3.1", "known_error": "In our tests on 28 metals, its plasma frequencies missed the measured ones by 13% in the median and were mostly too high, most of all in the magnets Fe and FeSn, at 1.7 and 2.6 times the measured."}, "notes": ["BoltzTraP2 interpolated the bands from 384 irreducible k-points. The sums over the Fermi surface are at 300 K, without spin–orbit coupling. The plasma frequency is Drude's, unscreened. All electrons are taken to have one mean free path λ, which isn't calculated. Correlations that make electrons heavier are left out.", "These are the figures of the magnetic order that is given, and can change much with that order.", "The remaining notes are on the crystal's structure and ground state.", "r²SCAN puts the magnetic metals Cr, Fe and Co too low in energy beside many of their compounds, so one that has been made can seem unstable, most of all where that element is among its competing phases.", "r²SCAN can give a metal moments that are too large, or that the real one lacks, and can choose the wrong order."], "values": {"plasma_frequency_eV": 5.02, "rms_fermi_velocity_1e5_m_per_s": 5.19, "resistivity_times_mean_free_path_1e-16_ohm_m2": 11.7, "lowest_plasma_frequency_eV": 4.72, "highest_plasma_frequency_eV": 5.16, "resistivity_times_mean_free_path_along_best_axis_1e-16_ohm_m2": 10.3, "resistivity_times_mean_free_path_along_worst_axis_1e-16_ohm_m2": 15.8, "spin_polarisation_of_current_percent": 27}, "structure": {"cell": {"a": 3.656, "c": 3.544}, "sites": [["Fe", "2e", 0, 0.5, 0.5], ["Co", "1a", 0, 0, 0], ["Zn", "1c", 0.5, 0.5, 0]], "relaxed_in": "r²SCAN", "starting_structure": "a calculated one from the Alexandria database"}, "ground_state": {"method": "r²SCAN", "program": "dft", "energy_above_hull_meV_per_atom": 88, "magnetic_order": "ferromagnetic"}, "notes_on_the_results": {"notes": ["The plasma frequency is 5.16 eV in the ab plane and 4.72 along c, with a root mean square of 5.02.", "The resistivity times λ is 10.3 × 10⁻¹⁶ Ω m² in the ab plane and 15.8 along c, with a harmonic mean of 11.7.", "The mean plasma frequency is 4.00 eV for the majority spin and 3.03 eV for the minority spin, which add in squares. In these sums the two spins have 0.10 and 0.33 states per eV and atom, with root-mean-square velocities of 8.69 and 3.57 × 10⁵ m/s. With one relaxation time, the current's spin polarisation is 27%, in favour of the majority spin."]}, "run_times": {"this_property": ["r²SCAN single point with band energies (4 atoms, 4,212 k-points, bands at 150 k-points, spin-polarised): 34 s on 4 vCPUs (Intel Xeon).", "r²SCAN single point with band energies, 2 runs (4 atoms, 4,212 k-points, spin-polarised): 7 s (bands at 384 k-points) and 11 s (bands at 320 k-points) on 16 vCPUs (AMD EPYC).", "BoltzTraP2, band interpolation and Boltzmann transport, 2 runs (4 atoms, 8 bands): 12 s (150 irreducible k-points) and 15 s (384 irreducible k-points) on 4 vCPUs (AMD EPYC).", "Together these used 8.9 vCPU-minutes."]}}